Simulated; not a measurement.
{"formula": "C28H24CoN6O8", "space_group": "P-1", "property": "magnetic ground state among collinear orders", "method": {"name": "r²SCAN+rVV10", "program": "dft", "known_error": "On insulators without a U in our tests, it told rightly whether a magnet has a net moment or is an antiferromagnet in 124 of 135, missed measured ordered moments by 0.4 μB on average, and gave an order to 9 of 22 that really have none. Its competing phases and elements may have used any of our builds. Put on one zero, their energies agreed within 0.13 meV per atom in nine of ten, but about one magnetic run in fifty ended in another state."}, "notes": ["The moments are spins alone, and a site's is that within a sphere whose radius is about 0.4 of its atom's shortest bond.", "A label such as N1 counts that element's sites, in the structure's order.", "Without a U, the gap in r²SCAN+rVV10 of a compound with moments on an open d shell can be several times too narrow."], "caution": "Some of these results are doubtful; see the notes after them.", "values": {"magnetic_order": "ferromagnetic", "kind_of_order_is_decided_in_this_method": false, "net_moment_μB_per_formula_unit": 3.0, "magnetisation_T": 0.052, "site_moments_μB": {"N1": 0.03, "Co": 2.6, "O1": 0.04}, "list_of_orders": [{"order": "spins opposed in none of the Co–Co pairs at 7.67 Å and all at 9.75 Å", "energy_meV_per_magnetic_atom": -0.1}, {"order": "spins opposed in all of the Co–Co pairs at 7.67 Å and all at 9.75 Å", "energy_meV_per_magnetic_atom": -0.1}, {"order": "spins opposed in none of the Co–Co pairs at 7.67 Å and half at 9.75 Å", "energy_meV_per_magnetic_atom": 0.0}, {"order": "spins opposed in all of the Co–Co pairs at 7.67 Å and half at 9.75 Å", "energy_meV_per_magnetic_atom": 0.0}, {"order": "parallel spins", "energy_meV_per_magnetic_atom": 0}]}, "structure": {"cell": {"a": 7.674, "b": 9.751, "c": 9.748, "alpha": 76.75, "beta": 82.24, "gamma": 71.5}, "sites": [["N", "2i", 0.0036, 0.2155, 0.9138], ["N", "2i", 0.3518, 0.5596, 0.8558], ["N", "2i", 0.4337, 0.6892, 0.3699], ["H", "2i", 0.0311, 0.6088, 0.7531], ["H", "2i", 0.0651, 0.8025, 0.4935], ["H", "2i", 0.1279, 0.276, 0.6394], ["H", "2i", 0.2381, 0.4666, 0.2811], ["H", "2i", 0.2457, 0.722, 0.1769], ["H", "2i", 0.2562, 0.1721, 0.9928], ["H", "2i", 0.2396, 0.8893, 0.834], ["H", "2i", 0.2599, 0.6405, 0.7938], ["H", "2i", 0.3652, 0.8409, 0.9628], ["H", "2i", 0.4011, 0.0542, 0.2214], ["H", "2i", 0.4465, 0.5905, 0.8963], ["H", "2i", 0.4069, 0.8627, 0.6474], ["Co", "1a", 0, 0, 0], ["C", "2i", 0.025, 0.4981, 0.7987], ["C", "2i", 0.0346, 0.09, 0.2658], ["C", "2i", 0.0793, 0.1834, 0.4737], ["C", "2i", 0.126, 0.5429, 0.2205], ["C", "2i", 0.1321, 0.6851, 0.1613], ["C", "2i", 0.1491, 0.2551, 0.9321], ["C", "2i", 0.1559, 0.1228, 0.3545], ["C", "2i", 0.1662, 0.3952, 0.8768], ["C", "2i", 0.1861, 0.2284, 0.5476], ["C", "2i", 0.3301, 0.4278, 0.9122], ["C", "2i", 0.3416, 0.104, 0.312], ["C", "2i", 0.3705, 0.2148, 0.501], ["C", "2i", 0.4489, 0.1508, 0.3839], ["C", "2i", 0.4789, 0.2669, 0.5728], ["O", "2i", 0.1097, 0.0039, 0.1816], ["O", "2i", 0.1357, 0.844, 0.722], ["O", "2i", 0.2731, 0.9242, 0.9125], ["O", "2i", 0.438, 0.334, 0.9963]], "relaxed_in": "r²SCAN+rVV10", "starting_structure": "a measured one from the Crystallography Open Database"}, "ground_state": {"method": "r²SCAN+rVV10", "program": "dft", "energy_above_hull_meV_per_atom": 199}, "notes_on_the_results": {"notes": ["By their coarse meshes of k-points, the list's energies can be several meV off.", "Its volume ends 7% smaller than in the measured structure from which it began. The calculation leaves out thermal and zero-point expansion.", "The magnetic order is undecided, since the lowest states are too close to rank with confidence. One of them has opposed spins and no net moment, and the values are for another. The spins lie 7.7 Å or more apart and hardly couple, so they would be paramagnetic at all but the lowest temperatures.", "This is the lowest state found from nine collinear starts. The list's distances and energies, per Co, are from rougher runs with fewer k-points, on the structure relaxed from parallel spins. With the full k-points, and relaxed only where that promised a gain, the best other state lies within 0.1 meV per Co of it. The list leaves out further states, from 0.0 up.", "Other spin states of Co were relaxed from the one that is given, of a net 3 μB per Co, with any net moment held. They kept its symmetry, so another distortion could lower them. The state of 1 μB lies 4 meV per Co lower. Holding a net 5 μB per Co in place of 3 costs 2.6 eV with no atom moved, so that wasn't relaxed."]}}